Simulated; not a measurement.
{"formula": "KHICl", "space_group": "Pm", "property": "electric field gradients and quadrupole couplings", "method": {"name": "r²SCAN+rVV10", "program": "dft", "known_error": "In our tests on 74 crystals, 83 quadrupole couplings of various elements lay typically 10% from the measured ones, and within 25% four times in five, though small ones can be far off."}, "notes": ["The gradients are for atoms at rest. Vzz is the tensor's principal value of largest size. A coupling is the size of eQVzz/h, for the isotope's tabulated quadrupole moment Q (Stone, IAEA, INDC(NDS)-0833, 2021).", "Spin–orbit coupling is left out, which can move the gradients at and beside I. In our tests it moved some heavy elements' by next to nothing, and Bi's in Bi₂Se₃ by over half.", "Our tests had no ²H.", "The remaining notes are on the crystal's structure and ground state.", "The gap of a halide in r²SCAN+rVV10 is typically 25 to 35% too narrow, by our tests.", "With spin–orbit coupling a gap in r²SCAN+rVV10 is usually too narrow, so it needn't be nearer the real one than the gap without."], "values": {"sites": {"K": {"Vzz_1e21_V_per_m2": 1.16, "asymmetry": 0.63, "isotope": "39K", "quadrupole_coupling_size_MHz": 1.7, "highest_NQR_line_MHz": 0.903}, "H": {"Vzz_1e21_V_per_m2": 1.55, "asymmetry": 0.01, "isotope": "2H", "quadrupole_coupling_size_MHz": 0.107, "highest_NQR_line_MHz": 0.081}, "I": {"Vzz_1e21_V_per_m2": 12.8, "asymmetry": 0.08, "isotope": "127I", "quadrupole_coupling_size_MHz": 213, "highest_NQR_line_MHz": 63.8}, "Cl": {"Vzz_1e21_V_per_m2": 24.4, "asymmetry": 0.08, "Vzz_axis": "towards a neighbouring H", "isotope": "35Cl", "quadrupole_coupling_size_MHz": 48.3, "highest_NQR_line_MHz": 24.2}}}, "structure": {"cell": {"a": 4.782, "b": 4.591, "c": 6.5, "beta": 99.71}, "sites": [["K", "1a", 0, 0, 0], ["H", "1b", 0.1542, 0.5, 0.5172], ["I", "1b", 0.4577, 0.5, 0.8286], ["Cl", "1b", 0.9532, 0.5, 0.3441]], "relaxed_in": "r²SCAN+rVV10", "starting_structure": "a calculated one from the Alexandria database"}, "ground_state": {"method": "r²SCAN+rVV10", "program": "dft", "energy_above_hull_meV_per_atom": 57, "magnetic_order": "none"}, "notes_on_the_results": {"notes": ["By Löwdin's projections, Cl's p orbital along the axis of Vzz holds 1.46 electrons, and the two across it 1.98 each on average. These counts move charge from anions to cations, so they compare only between sites with like neighbours, and to about 0.03 electron. In our tests such counts followed large changes of a gradient, but not always those of about 10%."]}, "run_times": {"this_property": ["r²SCAN+rVV10 single point with electric field gradients (4 atoms, 280 k-points): 21 s on 4 vCPUs (Intel Xeon).", "r²SCAN+rVV10 single point (4 atoms, 280 k-points): 24 s on 4 vCPUs (Intel Xeon).", "Together these used 3.0 vCPU-minutes."]}}